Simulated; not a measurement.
{"formula": "Ca4DyO(BO3)3", "space_group": "Cm", "property": "electronic permittivity and Born charges", "method": {"name": "HSE06 perturbation theory, with the ions held, on the structure from r²SCAN", "program": "our DFT code", "known_error": "In our tests of HSE06 on 19 crystals without moments, the electronic permittivity was typically 2% from the measured one, and at worst 35% too low, but no tested crystal had 4f in the core."}, "notes": ["The indices and the reflectance, at normal incidence, hold well below the gap and above the vibrations, and the polarisability is by Clausius and Mossotti's relation. A single permittivity is a mean over directions, and the single index and the reflectance follow from the mean electronic permittivity. The principal indices are listed lowest first, and the birefringence is their spread.", "Tensors have x along a and y in the plane of a and b, and a Born tensor is that of the atom at its site's listed position, with a row for each direction of the field. An element's sites are numbered in the structure's order.", "The structure's stability wasn't tested in HSE06.", "The remaining notes are on the crystal's structure and ground state.", "Dy is calculated as trivalent, with its 4f electrons held in the core, so their moment and levels are left out. Its PAW file is pslibrary's, regenerated with an added f projector that was set by agreement with VASP.", "The gap in r²SCAN is usually too narrow, but the 4f levels that are left out, above all Pr's and Tb's, can really lie inside a wide gap, and make the real one narrower still."], "structure": {"cell": {"a": 8.057, "b": 15.962, "c": 3.525, "beta": 101.24}, "sites": [["Ca", "4b", 0, 0.112, 0], ["Ca", "4b", 0.1206, 0.317, 0.3254], ["Dy", "2a", 0.3612, 0, 0.6748], ["B", "2a", 0.7315, 0, 0.372], ["B", "4b", 0.3085, 0.1937, 0.754], ["O", "2a", 0.1896, 0, 0.0958], ["O", "2a", 0.557, 0, 0.2755], ["O", "4b", 0.1498, 0.1727, 0.5572], ["O", "4b", 0.318, 0.4253, 0.4201], ["O", "4b", 0.3304, 0.2681, 0.9526], ["O", "4b", 0.4445, 0.1407, 0.7485]], "relaxed_in": "r²SCAN", "starting_structure": "a calculated one from the Open Quantum Materials Database"}, "values": {"electronic_permittivity": 2.89, "refractive_index": 1.7, "principal_refractive_indices": [1.678, 1.709, 1.716], "birefringence": 0.037, "reflectance_below_the_gap": 0.067, "electronic_polarisability_Å3_per_formula_unit": 20.5, "electronic_permittivity_tensor": [[2.92, 0, 0.05], [0, 2.92, 0], [0.05, 0, 2.84]], "born_charges_e": [{"site": "Ca1", "mean": 2.41, "tensor": [[2.5, -0.12, 0.04], [-0.09, 2.33, -0.01], [0.06, -0.04, 2.4]]}, {"site": "Ca2", "mean": 2.37, "tensor": [[2.38, -0.11, 0.03], [-0.1, 2.4, -0.07], [0.03, -0.05, 2.33]]}, {"site": "Dy", "mean": 3.67, "tensor": [[3.25, 0, -0.27], [0, 3.55, 0], [-0.23, 0, 4.22]]}, {"site": "B1", "mean": 2.09, "tensor": [[2.86, 0, 0.58], [0, 2.82, 0], [0.52, 0, 0.6]]}, {"site": "B2", "mean": 1.95, "tensor": [[2.31, -0.37, 0.53], [-0.4, 2.22, 0.76], [0.54, 0.75, 1.33]]}, {"site": "O1", "mean": -2.3, "tensor": [[-2.31, 0, 0.1], [0, -1.88, 0], [0.07, 0, -2.7]]}, {"site": "O2", "mean": -2.03, "tensor": [[-2.86, 0, -0.24], [0, -1.44, 0], [-0.21, 0, -1.78]]}, {"site": "O3", "mean": -1.85, "tensor": [[-2.06, -0.22, -0.44], [-0.22, -1.71, -0.12], [-0.44, -0.13, -1.78]]}, {"site": "O4", "mean": -1.87, "tensor": [[-1.95, 0.41, -0.14], [0.4, -2.3, 0.11], [-0.13, 0.08, -1.37]]}, {"site": "O5", "mean": -1.86, "tensor": [[-1.63, 0, -0.11], [0.01, -2.29, -0.47], [-0.1, -0.49, -1.65]]}, {"site": "O6", "mean": -1.87, "tensor": [[-2.02, 0.31, 0.01], [0.28, -2.17, -0.19], [-0.03, -0.11, -1.41]]}]}, "ground_state": {"method": "r²SCAN", "program": "our DFT code", "energy_above_hull_meV_per_atom": 3, "magnetic_order_without_4f_moments": "none"}, "run_times": {"this_property": ["Our DFT code, HSE06 single point (18 atoms, 10 k-points): 34 s on 16 vCPUs (AMD EPYC).", "Our DFT code, HSE06 DFPT permittivity and Born charges with their ground state (18 atoms, 10 k-points): 2.5 min on 16 vCPUs (AMD EPYC).", "Together these used 49 vCPU-minutes."]}}